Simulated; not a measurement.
{"formula": "Ni2CuGe4", "space_group": "R-3m", "property": "orbital make-up of the electronic states", "method": {"name": "r²SCAN, with Löwdin's projections of the states", "program": "our DFT code", "known_error": "In our tests on 61 crystals, our DFT code and VASP agreed within 0.05 eV on a centre and 1 point on a share nine times in ten, but another choice of orbitals often changes a share by 10 to 60% of itself, and typically moves a centre by 0.1 eV, or by 0.3 for an early metal's d and 0.7 for a metal's p."}, "notes": ["Our DFT code projects the states on free atoms' orbitals, made orthogonal by Löwdin's method, and our own script averages over energy, so counts and shares are approximate.", "A shell's centre is the mean energy of the middle 80% of its filled states, over all its element's atoms, and its marks are the means around their 10% and 90% points. Its count includes its share of the bonds, so a formally empty shell has one too.", "Energies are from the Fermi level, and states are counted down to −12 eV, or −17 for Ge 4s and Ge 4p. A shell may have gaps between its marks, so its centre is a mean and needn't be a level. Weight in a distant band can pull a mark far out, and the centre too.", "Densities of states are of both spins, and are converged to about 5%, except beside narrow peaks and in dips. Those at the Fermi level are averaged over about 0.1 eV, so beside a steep edge they take in its tail.", "The rest of the states lies in shells that aren't named, such as most elements' outer s, or in no orbital, as between the atoms. Most metals' empty p shells aren't projected on, so their neighbours' counts and shares take in part of that weight."], "values": {"filled_shells": {"Ni 3d": {"electrons_per_atom": 8.9, "centre_eV": -2.66, "lower_mark_eV": -4.4, "upper_mark_eV": -1.4}, "Cu 3d": {"electrons_per_atom": 9.7, "centre_eV": -3.56, "lower_mark_eV": -4.6, "upper_mark_eV": -2.3}, "Ge 4s": {"electrons_per_atom": 1.5, "centre_eV": -8.86, "lower_mark_eV": -11.8, "upper_mark_eV": -3.2}, "Ge 4p": {"electrons_per_atom": 2.8, "centre_eV": -4.04, "lower_mark_eV": -8.9, "upper_mark_eV": -0.9}}, "states_at_the_fermi_level_per_eV_per_atom": 0.35, "mean_states_per_eV_per_atom_in_ranges_from_the_fermi_level": {"−1.5 to 0 eV": 0.44, "−0.3 to 0 eV": 0.32, "0 to 0.3 eV": 0.37, "0 to 1.5 eV": 0.35}, "shares_at_the_fermi_level_percent": {"Ge 4p": 47, "Ni 3d": 29, "Ge 4s": 11, "Cu 3d": 6, "the rest": 6}, "states_at_the_fermi_level_per_eV_per_atom_of_its_element": {"Ni 3d": 0.36, "Cu 3d": 0.16, "Ge 4s": 0.067, "Ge 4p": 0.29}}, "structure": {"cell": {"a": 3.829, "c": 24.426}, "sites": [["Ni", "6c", 0, 0, 0.0989], ["Cu", "3a", 0, 0, 0], ["Ge", "6c", 0, 0, 0.1993], ["Ge", "6c", 0, 0, 0.3874]], "relaxed_in": "r²SCAN", "starting_structure": "a calculated one from the Alexandria database"}, "ground_state": {"method": "r²SCAN", "program": "our DFT code", "energy_above_hull_meV_per_atom": 59, "magnetic_order": "none"}, "notes_on_the_results": {"notes": ["Within 1.5 eV of the Fermi level the density of states, per eV and atom and averaged over about 0.1 eV, is highest (0.75) at the lower end of that range. Within 1.5 eV of the Fermi level it is lowest (0.31) at the upper end of that range."]}, "run_times": {"this_property": ["Our DFT code, r²SCAN single point with density of states (7 atoms, 11×11×11 k-mesh, 20×20×20 k-mesh for the density of states): 31 s on 16 vCPUs (AMD EPYC)."]}}